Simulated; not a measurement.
{"formula": "Pu2Ti2O5Se2", "space_group": "I4/mmm", "property": "magnetic ground state among collinear orders", "method": {"name": "r²SCAN", "program": "dft", "known_error": "On compounds of Ce, Yb and the actinides in our tests, it told rightly whether a magnet has a net moment or is an antiferromagnet in 29 of 41, and gave moments to 30 of 43 that have no magnetic order."}, "notes": ["The moments are spins alone, and a site's is that within a sphere whose radius is about 0.4 of its atom's shortest bond.", "The values with spin–orbit coupling rest on a further run, with no atom moved and the spins started along c. All the others leave it out. A small change in an actinide's spin doesn't show that the coupling matters little.", "The polarisation is averaged over about 0.1 eV.", "A partly filled 5f shell has several states in r²SCAN, and a calculation can end in one that is up to 0.1 eV per atom above the lowest, with another gap and another ranking of the magnetic orders.", "The moments on plutonium are the spins alone, without the orbital moment, which opposes the spin and is usually as large or larger. The real moments on plutonium, and their order, may be quite different, or they may vanish. With five 5f electrons plutonium's real moment is about 1 μB at most, and with six it is zero, so a larger spin here doesn't mean a larger real moment.", "Without a U, r²SCAN can turn an insulating oxide or halide with moments into a metal.", "r²SCAN can give a metal moments that are too large, or that the real one lacks, and can choose the wrong order."], "caution": "Some of these results are doubtful; see the notes after them.", "structure": {"cell": {"a": 3.884, "c": 23.459}, "sites": [["Pu", "4e", 0, 0, 0.3419], ["Ti", "4e", 0, 0, 0.0766], ["O", "2a", 0, 0, 0], ["O", "8g", 0, 0.5, 0.0946], ["Se", "4e", 0, 0, 0.2045]], "relaxed_in": "r²SCAN", "starting_structure": "a calculated one from the Open Quantum Materials Database"}, "values": {"magnetic_order": "ferromagnetic", "kind_of_order_is_decided_in_this_method": false, "net_moment_μB_per_formula_unit": 10.0, "magnetisation_T": 0.66, "site_moments_μB": {"Pu": 4.35, "Ti": 0.13, "Se": -0.08}, "spin_polarisation_at_fermi_level_percent": 94, "whole_band_gap_of_the_insulating_spin_eV": 0.99, "with_spin_orbit": {"sizes_of_spin_moments_μB": {"Pu": 4.18, "Ti": 0.15}, "net_spin_moment_μB_per_formula_unit": 9.75}, "without_it_on_the_same_k_points": {"sizes_of_spin_moments_μB": {"Pu": 4.35, "Ti": 0.13}, "net_spin_moment_μB_per_formula_unit": 10.0}, "list_of_orders": [{"order": "parallel spins", "energy_meV_per_magnetic_atom": 0}, {"order": "spins opposed in none of the Pu–Pu pairs at 3.88 Å, none at 5.11 Å, none at 5.49 Å and all at 7.42 Å", "energy_meV_per_magnetic_atom": 0.2}, {"order": "spins opposed in none of the Pu–Pu pairs at 3.88 Å, all at 5.11 Å, none at 5.49 Å and none at 7.42 Å", "energy_meV_per_magnetic_atom": 11.4}, {"order": "spins opposed in none of the Pu–Pu pairs at 3.88 Å, all at 5.11 Å, none at 5.49 Å and all at 7.42 Å", "energy_meV_per_magnetic_atom": 11.5}, {"order": "spins opposed in all of the Pu–Pu pairs at 3.88 Å, half at 5.11 Å, none at 5.49 Å and all at 7.42 Å", "energy_meV_per_magnetic_atom": 56}]}, "ground_state": {"method": "r²SCAN", "program": "dft", "energy_above_hull_meV_per_atom": 0}, "notes_on_the_results": {"notes": ["By their coarse meshes of k-points, the list's energies can be several meV off.", "The magnetic order is undecided, since the lowest states are too close to rank with confidence. One of them has opposed spins and no net moment, and the values are for another.", "This is the lowest state found from 11 collinear starts. The list's distances and energies, per Pu, are from rougher runs with fewer k-points, on the structure relaxed from parallel spins. With the full k-points, and relaxed only where that promised a gain, the best other state lies 0.2 meV per Pu higher. The list leaves out further states, from +27 up.", "It is a half-metal, with its gap in the minority spin. The polarisation's average reaches an edge of that gap, so the polarisation isn't a half-metal's 100% in the other spin, and the crystal may only be near one. r²SCAN puts the filled 5f levels of plutonium too high and the empty ones too low, which can close a gap, and then makes its magnetic order and spin polarisation unreliable.", "Spin–orbit coupling takes the ground state's density of states at the Fermi level from 0.07 to 0.68 per eV per atom. So large a change may come from a sharp peak, and is then unreliable."]}}